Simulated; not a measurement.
{"step": "Rh(Me-amd)(CO)2* → Rh(CO)2* + Me-amd*", "covered_by": "Al*, 18 in the cell, or 11.4 a nm²", "abbreviations": {"Me-amd": "N,N'-dimethylacetamidinate, C4H9N2"}, "face": "Rh(111)", "about": "Part of a network of reactions for the thermal atomic layer deposition of Rh on itself. The slab was cut from the crystal at rev-vdW-DF2's lattice (a = 3.811 Å), and is 6.6 Å thick, with its lowest 50% of atoms held. In rev-vdW-DF2's tests of this slab with Cl, CO and an adatom, a finer k-mesh than the energies' moved an energy of adsorption by up to 0.01 eV (0.6%), a wider cell (where the site was the same) by 0.04 eV (2.1%), and more held layers by 0.06 eV (3.0%), where the percentages are of those energies' mean size. The clean slab has no moment in rev-vdW-DF2, but r²SCAN+rVV10 has a magnetic state that is 3 meV an atom lower, which isn't used.", "method": "Plane-wave PAW DFT in our DFT code. rev-vdW-DF2 made the structures and vibrations, from starts that learned potentials proposed, and r²SCAN+rVV10, optB88-vdW and RPBE are single points on those structures. optB88-vdW is close kin to rev-vdW-DF2, so their agreement shows little. RPBE has no dispersion, so it binds large fragments too weakly, to the slab and to each other. A star marks what is adsorbed. Energies are electronic, with no zero-point energy unless they say so. PET-MAD ran with D3 dispersion. The slab is Rh100, with its lowest 50 atoms held, in a cell of 1.57 nm² by 27.5 Å, with a dipole correction. Its k-mesh is 2×2 shifted for structures and 3×3 for energies, which are extrapolated from a Gaussian smearing of 0.2 eV. Each energy had a search for lower electronic states. rev-vdW-DF2's also tested for a magnet, and the other methods have spin only where it found one. In a bond or a structure the slab's atoms are marked (s) and the layer's (l), and z is from the slab's highest atom under the layer alone. Atoms count as bonded within 1.22 times the sum of their covalent radii plus 0.1 Å, and hollows of different stacking aren't told apart. Wavenumbers are with the slab held still, so by the reduced mass the stretch of a bond to one of its atoms is too low, by up to about half where that atom is much the lighter. The layer is held still too, so the stretch of a heavy atom's bond to one of its light atoms can be several times too low. The layer serves as the surface. Its atoms stay near their places in the lowest arrangement found in which all touch the slab, and none of the slab's moves by over about 1.8 Å. Each energy is taken against that layer alone. Whatever the equation names is added to the whole layer. Whether such a layer would form, or last at a process's temperature, isn't tested here. Each reactant and product is at its lowest found, in a cell of its own with the whole layer.", "the_layer_alone_in_rev-vdW-DF2": {"copies_by_their_bonds": {"Al to 3 Rh": 18}, "contacts_of_bonding_length_between_copies": {"Al–Al": 33}}, "search": "The learned potential PET-MAD began 32 scans, and refined the lowest. DFT tried 4 of its lowest paths, and a lower one may exist. Moves between sites are taken to be faster than the step.", "known_errors": ["Against 15 barriers of small molecules on Ru, Rh, Ir and NiAl, derived from measurements (three are those of functionals that match molecular beams, one of them RPBE), the mean absolute error was 0.41 eV (46% of the mean size) in rev-vdW-DF2, 0.50 (55%) in r²SCAN+rVV10, 0.35 (39%) in optB88-vdW and 0.16 (18%) in RPBE. On average rev-vdW-DF2 put the 7 from the gas 0.56 eV (77%) too low, the 5 splittings on the surface 0.29 eV (31%) too low and the 3 recombinations 0.28 eV (22%) too high. In rev-vdW-DF2, 29 differences between them of over 0.2 eV (0.87 on average) were 58% off, and 86% had the right sign. So rev-vdW-DF2 missed our pass mark (0.2 eV and 25%, with differences under 50% off and 85% right in sign). RPBE met it. Trends between faces are barely tested. No measured case had a halogen, a precursor or a large ligand, or was on Mo or a silicide.", "In all 26 whole reactions that were checked against tabulated enthalpies (of metal halides, carbonyls and RuO₄), all four methods put the way from the gaseous precursor to the film too far uphill, by a mean 1.6 to 1.9 eV a molecule (47% to 57% of the mean size). Their spread doesn't show this error, and how it's shared among the steps is unknown.", "That check is of clean faces. Among spectators only two values were checked, water's binding among O on Ru and CO's barrier to burning among O on Rh (with 0.44 of a layer, against the measured 0.5), and the mean absolute error was 0.18 eV (20% of the mean size) in rev-vdW-DF2, 0.33 (37%) in r²SCAN+rVV10, 0.18 (21%) in optB88-vdW and 0.27 (30%) in RPBE. These are too few for a pass.", "A lower arrangement may exist. A fragment that is no step's reactant has seldom had such a start.", "Of 161 random states and tops on covered faces, a search twice as long from another seed found one lower by over 0.1 eV for 29 (18%), by 1.12 eV at most, and only a higher one for 25. It found one for 1 of the 2 that had none.", "In 14 random cases with no spin in the narrower cells, VASP's r²SCAN+rVV10 gave the saddles' heights over their two ends within 0.008 eV of this program's on average (1.0% of their mean size), and 0.04 eV at worst."], "outcome": "On the lowest proposed path DFT found no saddle, and its start relaxed straight to the products. The top is no stationary point: DFT relaxed it with its reacting coordinates held where PET-MAD's path was highest, and with springs on any other bond within the adsorbate that was about to part.", "top_above_the_reactants_eV": {"covered": {"rev-vdW-DF2": -0.08, "r²SCAN+rVV10": -0.07, "optB88-vdW": -0.12, "RPBE": -0.38, "range": "0.31 eV, 191% of their mean size (0.05 eV without RPBE)"}, "clean": {"r²SCAN+rVV10": 0.3, "optB88-vdW": 0.26, "RPBE": 0.38}}, "top_above_the_free_molecule_eV": {"covered": {"rev-vdW-DF2": -3.75, "r²SCAN+rVV10": -4.37, "optB88-vdW": -3.87, "RPBE": -2.16, "range": "2.21 eV, 62% of their mean size (0.62 eV without RPBE)", "signs": "agree"}, "clean": {"rev-vdW-DF2": -3.29, "r²SCAN+rVV10": -3.93, "optB88-vdW": -3.25, "RPBE": -0.59}}, "rates": {"about": "By transition-state theory, at kT/h over the highest in free energy of the top and the two sides, with no tunnelling, diffusion or count of equivalent paths. Where two fragments meet, a constant is per site, and is to be multiplied by both coverages. The adsorbate's atoms vibrate harmonically on a rigid slab, with imaginary modes and those under 50 cm⁻¹ raised to that, which understates the entropy of what is loosely bound. They leave out the layer's own vibrations and the entropy of its arrangements. The products apart have no energy here, so no rise to them is counted.", "°C": [200, 300, 400], "forward": "In every method its free energy only falls, so it's at the theory's ceiling of kT/h, about 1e13 per s.", "from_the_gas": {"about": "Of an ideal gas that is trapped at every collision, and then either leaves or takes this step, on 15 sites a nm².", "collisions_per_site_and_s_at_10_Pa": [5200.0, 4700.0, 4300.0], "log10_chance_per_collision": {"rev-vdW-DF2": [0.0, 0.0, 0.0], "r²SCAN+rVV10": [0.0, 0.0, 0.0], "optB88-vdW": [0.0, 0.0, 0.0], "RPBE": [0.0, 0.0, 0.0], "range": [0.0, 0.0, 0.0], "range_without_RPBE": [0.0, 0.0, 0.0]}}}, "in_rev-vdW-DF2": {"apart": {"Rh(Me-amd)(CO)2*": "Rh to 4 Al; N to 2 Al; C to 1 Al; N to 1 Al"}, "along_the_path": {"top": {"eV_against_the_top_on_the_structures_mesh": 0.0, "parting_Rh1–N12_Å": 2.74, "bonded": "Rh to 3 Al; N to 1 Al (×2)"}, "after": {"eV_against_the_top_on_the_structures_mesh": -1.25, "parting_Rh1–N12_Å": 4.75, "bonded": "Rh to 4 Al and 1 Rh; N to 1 Al (×2)"}}, "at_the_top": {"bonds_to_the_slab_Å": {"Rh1–Al(l)": [2.46, 2.55, 2.79], "N6–Al(l)": [1.93], "N12–Al(l)": [1.97]}, "own_bonds_Å": {"C2–N6": 1.47, "N6–C7": 1.34, "C7–C8": 1.5, "C7–N12": 1.36, "N12–C13": 1.48, "Rh1–C17": 1.91, "C17–O18": 1.16, "Rh1–C19": 1.9, "C19–O20": 1.16}, "bader_charge_e": -2.36, "bader_charges_e": {"Rh1": -0.88, "C2": 0.3, "N6": -1.39, "C7": 0.99, "C8": 0.01, "N12": -1.37, "C13": 0.3, "C17": 0.87, "O18": -1.14, "C19": 0.87, "O20": -1.13}, "work_function_eV": {"the_layer_alone": 4.57, "with_it": 4.11}, "wavenumbers_cm-1": "39i 11i 29 51 56 64 69 86 95 100 126 146 197 214 218 235 254 272 302 327 346 359 424 433 445 467 513 524 623 820 952 993 1018 1073 1083 1111 1131 1145 1340 1353 1376 1403 1407 1428 1431 1440 1448 1464 1485 1929 1955 2903 2904 2945 2964 2967 2989 2995 3033 3069", "structure_Å": "Rh1 0.00 0.00 3.75; C2 -0.81 4.27 4.28; H3 -0.34 5.26 4.45; H4 -1.69 4.44 3.65; H5 -1.16 3.86 5.24; N6 0.10 3.35 3.59; C7 1.18 2.90 4.25; C8 1.52 3.46 5.60; H9 2.60 3.45 5.78; H10 1.17 4.49 5.70; H11 1.04 2.86 6.39; N12 1.95 1.92 3.71; C13 3.08 1.40 4.51; H14 3.86 2.16 4.69; H15 2.73 1.00 5.48; H16 3.55 0.58 3.96; C17 -1.40 0.74 4.82; O18 -2.26 1.15 5.48; C19 0.85 -1.38 4.74; O20 1.25 -2.28 5.36; Al(l) 0.69 -1.41 1.86; Al(l) -1.80 0.10 1.94; Al(l) 1.82 1.07 1.93; Al(l) -0.46 2.73 1.86"}}, "notes": ["Rh(Me-amd)(CO)2* is bound differently on the clean face (Rh to 3 Rh; N to 1 Rh; C to 3 Rh; C to 1 Rh), so the two faces' values are of unlike states.", "The two faces' tops are bound in unlike ways, so their difference includes a change of path.", "Where a top lies below the reactants or the products, the barrier is only the rise to the higher of those."], "doubts": ["Some of these results are doubtful; see the notes after them."], "notes_on_the_results": {"doubts": ["Rh(Me-amd)(CO)2* moves distant atoms of the slab or the layer by up to 1.14 Å, so its energy may include a change of the face itself.", "In rev-vdW-DF2 3 of 6 starts of Rh(Me-amd)(CO)2* didn't stay as they were. The lowest of those became Rh(CO)2* + Me-amd*, 0.81 eV below the given state, which may be short-lived.", "On PET-MAD 25 of 112 starts of Rh(Me-amd)(CO)2* broke up, so it may split as it lands. Its state is only the lowest that stayed whole.", "Rh(Me-amd)(CO)2* on the clean face has a ligand that touches its Rh only by another atom than the usual C, which is 2.60 Å away.", "The top moves an atom of the slab or the layer by 1.19 Å, so it doesn't simply lie on the face as that was cut.", "Another path has a saddle in rev-vdW-DF2, at +0.84 eV from this top."]}, "run_times": ["a search for a fragment's layers with the learned potential PET-MAD (131 atoms): 1,475 s on 16 vCPUs (Intel Xeon).", "anneals by molecular dynamics, and relaxations with a learned potential, and not DFT (118 atoms): 59 s on one shared H100.", "relaxations with a learned potential, and not DFT (118 atoms): 1 s on one shared H100.", "rev-vdW-DF2 relaxation of a slab in our DFT code, 5 runs (118 atoms): 87 to 168 s each on 16 vCPUs (AMD EPYC, Intel Xeon).", "rev-vdW-DF2 single point on a slab in our DFT code, with a search for lower electronic states, 3 runs (118 atoms): 148 to 2,865 s each on 16 vCPUs (Intel Xeon).", "a search for a fragment's poses with the learned potential PET-MAD (138 atoms): 5,637 s on 16 vCPUs (Intel Xeon).", "a search for a step's saddles with the learned potential PET-MAD, 2 runs (138 atoms): 1,913 to 5,024 s each on 16 vCPUs (AMD EPYC, Intel Xeon).", "rev-vdW-DF2 search for a saddle and its ends in our DFT code, with the learned potential PET-MAD choosing the steps (138 atoms): 5,965 s on 16 vCPUs (Intel Xeon).", "r²SCAN+rVV10 single point on a slab in our DFT code, with a search for lower electronic states, 2 runs (118 to 138 atoms): 591 to 851 s each on 16 vCPUs (Intel Xeon).", "optB88-vdW single point on a slab in our DFT code, with a search for lower electronic states, 2 runs (118 to 138 atoms): 115 to 436 s each on 16 vCPUs (AMD EPYC, Intel Xeon).", "RPBE single point on a slab in our DFT code, with a search for lower electronic states, 2 runs (118 to 138 atoms): 132 to 217 s each on 16 vCPUs (Intel Xeon).", "a run of our DFT code that needed more memory (138 atoms): 852 s on 16 vCPUs (Intel Xeon).", "rev-vdW-DF2 single point on a slab in our DFT code, with a search for lower electronic states (138 atoms): 453 s on 32 vCPUs (AMD EPYC).", "rev-vdW-DF2 force constants of an adsorbate by finite differences in our DFT code, 4 runs (138 atoms): 2,211 to 3,790 s each on 16 vCPUs (Intel Xeon)."]}